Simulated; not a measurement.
{"series": "Capture at the (+2/+1) level of N_C in diamond, alone and with a neighbouring defect", "what_changes": "the neighbour", "about": "These values are gathered from the members' own records, and the series may have further members that aren't given here. A pair of members is compared in the methods that have both. The methods disagree on it if two put it in opposite orders, each by more than any stated margin, and it's otherwise too close to tell if one is within that margin. Signs are counted likewise. A percentage is null where the mean size is within the margin. Agreement between methods doesn't show that they're right.", "quantities": [{"quantity": "the level above the valence band, in eV", "methods_and_checks": ["DFT, in supercells of 120 to 224 sites, with the screened hybrid HSE06, r²SCAN with 1/ε∞ of exact exchange (DD-r²SCAN), the middle-range hybrid HISS and plain r²SCAN. Each has its own band edges and its own curves, along the line between the two charges' minima. A small v is a vacancy. HSE06's levels passed their lab check, missing 55 measured ones, mostly in Si, Ge and GaN, by 0.13 eV on average (10% of the gap), while HISS's and r²SCAN's failed it. HSE06's differences within a host missed by 0.14 eV, nearly their own mean size, its only three in oxides were about 0.4 eV too shallow, and no gate oxide or silicon nitride was checked."], "members": [{"member": "N_C–S_C", "HSE06": 0.6, "DD-r²SCAN": 0.81, "HISS": 0.88, "r²SCAN": 0.24}, {"member": "As_C–N_C", "note": "Its own record has further notes.", "HSE06": 2.32, "DD-r²SCAN": 2.29, "HISS": 2.58, "r²SCAN": 1.7}], "agreement": {"margin": 0.03, "all methods": {"on_each_member's_sign": {"agree": 2, "disagree": 0}, "on_each_pair's_order": {"agree": 1, "disagree": 0}}, "DD-r²SCAN against HSE06": {"on_each_member's_sign": {"agree": 2, "disagree": 0}, "on_each_pair's_order": {"agree": 1, "disagree": 0}, "mean_difference": 0.09, "mean_absolute_difference_as_percent_of_the_mean_size": 8.2, "mean_absolute_difference_in_changes_between_members_as_percent_of_their_mean_size": 14.0}, "HISS against HSE06": {"on_each_member's_sign": {"agree": 2, "disagree": 0}, "on_each_pair's_order": {"agree": 1, "disagree": 0}, "mean_difference": 0.27, "mean_absolute_difference_as_percent_of_the_mean_size": 18.5, "mean_absolute_difference_in_changes_between_members_as_percent_of_their_mean_size": 1.2}, "r²SCAN against HSE06": {"on_each_member's_sign": {"agree": 2, "disagree": 0}, "on_each_pair's_order": {"agree": 1, "disagree": 0}, "mean_difference": -0.49, "mean_absolute_difference_as_percent_of_the_mean_size": 33.6, "mean_absolute_difference_in_changes_between_members_as_percent_of_their_mean_size": 15.1}}}, {"quantity": "the mean of the two charges' relaxation energies, in eV", "methods_and_checks": ["DFT, in supercells of 120 to 224 sites, with the screened hybrid HSE06, r²SCAN with 1/ε∞ of exact exchange (DD-r²SCAN), the middle-range hybrid HISS and plain r²SCAN. Each has its own band edges and its own curves, along the line between the two charges' minima. A small v is a vacancy. These missed their lab check: 20 in HSE06, mostly in GaN, were too large by 0.17 eV on average (53% of their mean), as an offset and not a factor, though changes within a host were good to 28%."], "members": [{"member": "N_C–S_C", "HSE06": 0.48, "DD-r²SCAN": 0.49, "HISS": 0.52, "r²SCAN": 0.45}, {"member": "As_C–N_C", "note": "Its own record has further notes.", "HSE06": 1.19, "DD-r²SCAN": 1.27, "HISS": 1.43, "r²SCAN": 1.1}], "agreement": {"margin": 0.03, "all methods": {"on_each_member's_sign": {"agree": 2, "disagree": 0}, "on_each_pair's_order": {"agree": 1, "disagree": 0}}, "DD-r²SCAN against HSE06": {"on_each_member's_sign": {"agree": 2, "disagree": 0}, "on_each_pair's_order": {"agree": 1, "disagree": 0}, "mean_difference": 0.045, "mean_absolute_difference_as_percent_of_the_mean_size": 5.4, "mean_absolute_difference_in_changes_between_members_as_percent_of_their_mean_size": 9.9}, "HISS against HSE06": {"on_each_member's_sign": {"agree": 2, "disagree": 0}, "on_each_pair's_order": {"agree": 1, "disagree": 0}, "mean_difference": 0.14, "mean_absolute_difference_as_percent_of_the_mean_size": 16.8, "mean_absolute_difference_in_changes_between_members_as_percent_of_their_mean_size": 28.2}, "r²SCAN against HSE06": {"on_each_member's_sign": {"agree": 2, "disagree": 0}, "on_each_pair's_order": {"agree": 1, "disagree": 0}, "mean_difference": -0.06, "mean_absolute_difference_as_percent_of_the_mean_size": 7.2, "mean_absolute_difference_in_changes_between_members_as_percent_of_their_mean_size": 8.5}}}, {"quantity": "the classical barrier to capturing a hole, in eV, where the level is in the gap and the curves give one under 2.5", "methods_and_checks": ["DFT, in supercells of 120 to 224 sites, with the screened hybrid HSE06, r²SCAN with 1/ε∞ of exact exchange (DD-r²SCAN), the middle-range hybrid HISS and plain r²SCAN. Each has its own band edges and its own curves, along the line between the two charges' minima. A small v is a vacancy. These missed their lab check: half of 16 in HSE06 were 0.12 to 2.3 eV where the measured activation energy is under 0.09, so a high one doesn't show that the real capture is slow."], "members": [{"member": "N_C–S_C", "HSE06": 0.03, "r²SCAN": 0.02}, {"member": "As_C–N_C", "note": "Its own record has further notes."}]}]}